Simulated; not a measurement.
{"series": "Loss of X from Si(NH2)3X as a radical, in the gas", "what_changes": "the ligand X", "about": "These values are gathered from the members' own records, and the series may have further members that aren't given here. A pair of members is compared in the methods that have both. The methods disagree on it if two put it in opposite orders, each by more than any stated margin, and it's otherwise too close to tell if one is within that margin. Signs are counted likewise. A percentage is null where the mean size is within the margin. Agreement between methods doesn't show that they're right.", "quantities": [{"quantity": "the reaction's enthalpy at 298 K, in kJ/mol", "methods_and_checks": ["Single points, in Gaussian bases, on PBE0-D3(BJ) structures, with shared vibrational and spin–orbit terms. CCSD(T) is in a triple-zeta basis, with MP2's correction to quadruple zeta. A member may never have been made. The check that follows covers only the members that are marked as within it. On 36 measured main-group bond enthalpies (nearly all to H, halogens or alkyls, and none of them to Ga or In), ωB97M-V is off by a mean of 10 kJ/mol (3.1%), and passes the marks that were set beforehand."], "members": [{"member": "SiMe(NH2)3 (X = Me)", "note": "It's within the check.", "ωB97M-V": 401.8, "PBE0-D3(BJ)": 378.3, "r²SCAN-D4": 361.0, "ωB97M(2)": 400.8, "CCSD(T)": 393.1}, {"member": "SiCl(NH2)3 (X = Cl)", "note": "It's within the check.", "ωB97M-V": 507.7, "PBE0-D3(BJ)": 487.2, "r²SCAN-D4": 486.0, "ωB97M(2)": 502.1, "CCSD(T)": 495.2}, {"member": "Si(NH2)4 (X = NH2, amido)", "ωB97M-V": 482.8, "PBE0-D3(BJ)": 455.4, "r²SCAN-D4": 445.2, "ωB97M(2)": 482.9, "CCSD(T)": 476.3}, {"member": "Si(NH2)3(NMe2) (X = NMe2, dimethylamido)", "ωB97M-V": 421.5, "PBE0-D3(BJ)": 392.6, "r²SCAN-D4": 377.6, "ωB97M(2)": 424.1, "CCSD(T)": 421.4}], "agreement": {"margin": 4.0, "all methods": {"on_each_member's_sign": {"agree": 4, "disagree": 0}, "on_each_pair's_order": {"agree": 6, "disagree": 0}}, "PBE0-D3(BJ) against ωB97M-V": {"on_each_member's_sign": {"agree": 4, "disagree": 0}, "on_each_pair's_order": {"agree": 6, "disagree": 0}, "mean_difference": -25.1, "mean_absolute_difference_as_percent_of_the_mean_size": 5.5, "mean_absolute_difference_in_changes_between_members_as_percent_of_their_mean_size": 7.7}, "r²SCAN-D4 against ωB97M-V": {"on_each_member's_sign": {"agree": 4, "disagree": 0}, "on_each_pair's_order": {"agree": 6, "disagree": 0}, "mean_difference": -36.0, "mean_absolute_difference_as_percent_of_the_mean_size": 7.9, "mean_absolute_difference_in_changes_between_members_as_percent_of_their_mean_size": 18.4}, "ωB97M(2) against ωB97M-V": {"on_each_member's_sign": {"agree": 4, "disagree": 0}, "on_each_pair's_order": {"agree": 6, "disagree": 0}, "mean_difference": -0.975, "mean_absolute_difference_as_percent_of_the_mean_size": 0.5, "mean_absolute_difference_in_changes_between_members_as_percent_of_their_mean_size": 6.8}, "CCSD(T) against ωB97M-V": {"on_each_member's_sign": {"agree": 4, "disagree": 0}, "on_each_pair's_order": {"agree": 6, "disagree": 0}, "mean_difference": -6.95, "mean_absolute_difference_as_percent_of_the_mean_size": 1.5, "mean_absolute_difference_in_changes_between_members_as_percent_of_their_mean_size": 10.4}}}, {"quantity": "the length of the bond that breaks, in Å", "methods_and_checks": ["Relaxed in PBE0-D3(BJ), in the DFT code. On 33 measured gas-phase bond lengths, PBE0-D3(BJ) is off by a mean of 0.009 Å (0.5%), and passes the marks that were set beforehand."], "members": [{"member": "SiMe(NH2)3 (X = Me)", "PBE0-D3(BJ)": 1.867}, {"member": "SiCl(NH2)3 (X = Cl)", "PBE0-D3(BJ)": 2.075}, {"member": "Si(NH2)4 (X = NH2, amido)", "PBE0-D3(BJ)": 1.718}, {"member": "Si(NH2)3(NMe2) (X = NMe2, dimethylamido)", "PBE0-D3(BJ)": 1.72}]}]}